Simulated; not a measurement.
{"formula": "CrO3", "space_group": "Ama2", "property": "lattice thermal conductivity", "of": {"temperature_K": 600}, "method": {"name": "the phonons' Boltzmann equation by relaxation times, with three-phonon and isotope scattering, and wave-like tunnelling between branches, on forces from r²SCAN+rVV10", "program": "The DFT code and phono3py 4.13, with our own scripts for the force constants", "known_error": "In our tests near 300 K, some in PBEsol, crystals that were too anharmonic for this method or had imaginary modes came out at 0.3 to 4 times the measured value."}, "notes": ["An element's sites are numbered in the order in which the structure lists them.", "Wavevectors q are in the reciprocal axes of the conventional cell.", "The remaining notes are on the crystal's structure and ground state.", "The gap in r²SCAN+rVV10 is typically 20 to 30% too narrow, by our tests."], "caution": "Some of these results are doubtful; see the notes after them.", "values": {"conductivity_W_per_m_K": null}, "structure": {"cell": {"a": 5.684, "b": 8.253, "c": 4.683}, "sites": [["Cr", "4b", 0.25, 0.1033, 0], ["O", "4a", 0, 0, 0.1158], ["O", "4b", 0.25, 0.1192, 0.6679], ["O", "4b", 0.25, 0.2778, 0.1313]], "relaxed_in": "r²SCAN+rVV10", "starting_structure": "a calculated one from the Materials Project"}, "ground_state": {"method": "r²SCAN+rVV10", "program": "dft", "energy_above_hull_meV_per_atom": 43, "magnetic_order": "none"}, "notes_on_the_results": {"notes": ["The conductivity isn't settled, since the fitted force constants give imaginary phonons, among them one of 15i cm⁻¹ at q = (0, 0, 2/11) (in the Brillouin zone of Ama2), moving the atoms mostly along b, with 52% of its kinetic energy on O (21% on O2 and 18% on O3) and 48% on Cr, so the crystal may be unstable at 0 K in this method, though the error from the fit or the k-points can be as large in a soft mode.", "With the imaginary modes simply left out, phono3py gives 1.8 W/(m K) at 600 K, as a mean over directions, with principal values from 0.82 to 3.7. That is by relaxation times and tunnelling, and without four-phonon scattering. It may be far off, and counts as no value. In our test in DFT, five real crystals with modes of up to 110i cm⁻¹ came out at 0.3 to 1.9 times their measured conductivities.", "A separate calculation of its harmonic spectrum, by frozen waves, found no imaginary mode at its own wavevectors."]}, "run_times": {"this_property": ["Drawing of randomly displaced supercells: 1 s on 4 vCPUs (Intel Xeon).", "r²SCAN+rVV10 single point, 24 runs (40 atoms): from 7 s to 20 s (both of those: 9 k-points) on 16 vCPUs, summing to 3.8 min.", "r²SCAN+rVV10 single point, 158 runs: from 8 s (24 atoms, 2×2×2 k-mesh) to 23 s (40 atoms, 2×2×2 k-mesh) on 4 vCPUs (AMD EPYC), summing to 41 min.", "r²SCAN DFPT permittivity and Born charges with their ground state (8 atoms, 144 k-points, further k-points of its own for the field's response): 9 s on 16 vCPUs (AMD EPYC).", "phono3py, harmonic phonons, after a fit of force constants to given forces (8 atoms, 1,386 q-points): 45 s on 16 vCPUs (Intel Xeon).", "phono3py, phonon Boltzmann transport by relaxation times with three-phonon scattering, after a fit of force constants to given forces (8 atoms, 1,386 q-points): 3.2 min on 16 vCPUs (Intel Xeon).", "Together these used 4.8 vCPU-hours."]}}